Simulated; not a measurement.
{"material": "amorphous SiO₂/largely crystalline HfO₂ with an oxide layer of 75% V and 25% Tc", "family": "dipole layers between amorphous silica and largely crystalline hafnia", "design": {"dopant": "Tc", "codopant": "V", "share": 75}, "added_cations_1e14_per_cm2": {"Tc": 1.81, "V": 5.44}, "method": "Learned potentials made this structure. NEP89 quenched the two films, and PET-MAD relaxed them, and then, with every mass set to 25 u, melted the middle of the stack at 5000 K, held it at 3200 K for 4.5 ps, cooled it to 1400 K in 9 ps and then to 100 K, and relaxed it. r²SCAN at 500 eV (PAW, Γ point, dipole correction) then relaxed it for up to 12 steps, towards 0.12 eV/Å. Atoms tagged 0 stayed where the potentials put them, and those tagged 2 moved as one body. The undoped stacks' and crystalline oxides' values were calculated beforehand in the DFT code, with the same PAW files. A threshold shift is the vacuum step of a blank, which is the same stack with a layer of HfO₂, less this stack's. In trials with Tc alone, no chain of bonds joined the silica to the hafnia in 8 of 11 cells. The shift of such a cell is that of two separate faces with the oxide between them, and not of a bonded gate stack.", "check_against_measurements": "This method missed its check: for six elements, differences between mean shifts were 0.32 V off, where 0.25 was allowed and predicting no change gives 0.44. That supports a large change's direction, and not its size. The other quantities are unchecked. No measured shift was compared for Tc. No measured shift was compared for V.", "limits": "There is no silicon channel, gate metal or fixed charge, and the layer was put at the interface by hand. The potentials have no explicit long-range electrostatics. PET-MAD's energies favour large dipoles more than r²SCAN's do, so it probably exaggerates differences between layers. The slab's free faces can set its gap. The melt's height is fixed by an assumed volume for each oxide, which the added thickness mostly repeats.", "note": "This is one small glass. Its step scatters from glass to glass by 0.6 to 1.2 V, depending on the layer, so only the mean of many is a prediction. A state's shares are as the DFT code divides it among the atoms, and another division would give other shares.", "zero_of_the_shifts": "The blank only adds HfO₂ to HfO₂, which should shift nothing, yet its vacuum step lies 0.26 ± 0.05 V from that of the stack with no layer, for an unknown cause. So the zero of these shifts is unsure by about that much, and those from the blank were mostly more negative than the measured ones. This layer's mean shift is negative from the blank and positive from the stack with no layer, so the calculation doesn't show which way it moves a threshold.", "r2SCAN": {"vacuum_step_hafnia_less_silica_eV": -1.258, "slab_gap_eV": 1.926, "highest_filled_state_shares": {"Si": 0.0, "O": 0.95, "Hf": 0.05, "V": 0.0, "Tc": 0.0}, "lowest_empty_state_shares": {"Si": 0.0, "O": 0.25, "Hf": 0.04, "V": 0.71, "Tc": 0.0}, "threshold_shift_V": -0.834, "largest_force_left_eV_per_angstrom": 0.117, "dopants": {"Tc": {"effective_coordination_number": 3.88, "oxygen_bond_angstrom": 1.707, "share_of_its_oxygens_on_Si": 0.12, "share_of_its_oxygens_on_Hf": 0.25}, "V": {"effective_coordination_number": 3.97, "oxygen_bond_angstrom": 1.734, "share_of_its_oxygens_on_Si": 0.14, "share_of_its_oxygens_on_Hf": 0.67}}, "Si_O_Si_bridges": 46, "oxygens_on_one_Si": 4, "O_O_bonds": 0}, "structure_from_the_learned_potentials": {"cell_angstrom": [10.5, 10.5, 31.0], "elements": "Si O Si Si Si O O O O Si O O Si O O O O O Si O O Si O O Si Si O Si O Si O O O O Si O O Si O Si O O O Si Si O Si Si Si O Si O O O Si O O O O O O O O Si O O O O O Si O O O Hf Hf Hf Hf Hf Hf O Hf O Hf O O O O O Hf Hf O O O O Hf O O O Hf O O O O O Hf O O O O Hf Hf Hf Hf O O O O O O O O Hf O Hf O O O Hf O O O O Hf O O O O Hf O Hf O O Hf O O V O O O O O V O O O O O O O O V V O O V O Tc O O Tc O V O O", "tags": "111101100011101111100011001001100010010001111001001111000110010000110111121221211111212122211222211112121211212212112211112112211122112222221222111111111111111111111111111111", "positions_angstrom": [[9.074, 8.691, 12.007], [8.209, 10.05, 11.89], [6.462, 7.594, 12.254], [2.73, 7.986, 9.62], [8.864, 7.868, 6.657], [10.35, 2.301, 12.384], [2.027, 7.797, 11.055], [5.533, 2.681, 6.994], [7.373, 4.471, 6.354], [2.384, 2.802, 9.21], [2.805, 9.389, 13.051], [9.322, 3.935, 10.618], [4.952, 4.862, 12.144], [10.433, 10.126, 8.885], [5.796, 0.361, 10.66], [8.443, 1.19, 10.014], [9.236, 8.044, 10.515], [3.354, 1.646, 9.997], [7.949, 7.439, 9.725], [9.747, 3.645, 5.705], [7.304, 3.575, 8.798], [9.928, 2.061, 6.085], [5.932, 6.088, 12.593], [7.094, 6.796, 15.984], [4.35, 5.27, 9.114], [6.373, 3.944, 7.505], [3.542, 9.42, 9.784], [0.784, 9.171, 7.873], [3.167, 4.187, 8.995], [1.974, 5.416, 13.188], [0.867, 4.706, 12.221], [6.188, 0.344, 5.975], [8.029, 0.079, 7.821], [1.421, 7.861, 8.558], [0.186, 3.52, 11.356], [2.064, 2.247, 7.746], [4.922, 0.519, 8.328], [5.832, 2.012, 13.465], [10.311, 8.581, 6.736], [8.949, 4.845, 6.487], [3.718, 6.763, 9.194], [1.658, 6.992, 13.412], [8.012, 7.729, 12.824], [8.526, 4.498, 9.348], [4.373, 0.358, 9.801], [1.906, 10.106, 7.19], [2.13, 1.106, 6.613], [7.344, 0.719, 11.175], [5.07, 1.144, 6.828], [5.334, 5.141, 7.846], [4.338, 9.632, 13.682], [5.406, 8.67, 12.874], [4.802, 0.706, 13.447], [7.857, 5.85, 9.862], [7.746, 10.481, 6.215], [3.649, 1.097, 6.03], [9.071, 6.394, 5.982], [5.078, 4.845, 10.516], [5.224, 3.435, 12.887], [9.815, 1.931, 7.714], [0.899, 1.515, 5.614], [8.11, 1.919, 17.848], [9.45, 4.824, 8.044], [9.256, 0.728, 8.653], [8.181, 7.773, 8.142], [7.981, 8.925, 5.775], [3.416, 5.229, 12.516], [7.067, 1.757, 12.4], [8.751, 1.072, 5.498], [1.655, 8.349, 12.529], [6.624, 7.887, 10.608], [1.122, 2.985, 10.165], [1.888, 2.054, 17.966], [7.057, 9.179, 25.073], [5.176, 7.398, 19.952], [8.807, 6.595, 23.974], [5.304, 1.343, 23.972], [3.528, 4.986, 21.369], [5.305, 6.592, 23.975], [1.458, 0.09, 19.544], [7.082, 4.904, 21.434], [8.32, 9.177, 21.422], [5.306, 2.448, 20.101], [1.864, 3.72, 21.618], [1.804, 10.474, 25.442], [8.797, 3.792, 21.553], [0.06, 5.186, 23.495], [1.848, 6.308, 21.786], [0.056, 9.181, 25.074], [1.805, 6.593, 23.978], [0.052, 10.435, 23.49], [5.311, 3.842, 21.624], [5.45, 2.453, 17.911], [3.554, 10.43, 23.488], [0.056, 3.929, 25.076], [7.057, 2.456, 23.684], [1.803, 2.78, 25.499], [5.103, 6.409, 21.818], [2.02, 2.316, 20.079], [8.909, 9.144, 16.607], [8.922, 6.313, 21.856], [8.807, 8.03, 25.501], [8.535, 6.04, 18.256], [5.305, 10.471, 25.444], [10.466, 10.368, 21.186], [0.057, 7.712, 23.684], [3.442, 10.465, 17.259], [1.348, 1.894, 14.807], [8.804, 10.472, 25.448], [3.712, 10.302, 21.393], [8.807, 1.344, 23.973], [3.556, 9.179, 25.072], [8.926, 7.373, 20.056], [1.805, 8.033, 25.502], [3.602, 3.551, 19.812], [5.67, 9.171, 21.206], [7.058, 10.429, 23.488], [3.555, 7.705, 23.686], [3.501, 6.246, 19.731], [5.366, 1.106, 21.885], [3.295, 8.58, 20.577], [8.682, 2.294, 20.027], [0.055, 2.463, 23.681], [8.007, 10.237, 18.121], [0.732, 10.249, 16.758], [7.056, 7.706, 23.685], [8.802, 5.221, 25.445], [1.717, 7.376, 19.838], [8.826, 1.144, 21.816], [6.954, 0.75, 20.0], [5.306, 2.779, 25.498], [3.552, 5.178, 23.492], [0.097, 4.765, 21.421], [7.054, 3.518, 19.824], [7.053, 5.18, 23.49], [3.555, 2.456, 23.684], [5.304, 5.221, 25.448], [3.554, 3.928, 25.075], [8.807, 2.78, 25.501], [1.803, 1.345, 23.97], [1.807, 0.904, 21.787], [5.306, 8.03, 25.498], [7.056, 3.927, 25.073], [1.805, 5.222, 25.455], [9.329, 0.838, 14.683], [6.614, 1.993, 16.821], [6.31, 2.212, 15.013], [0.081, 2.978, 19.967], [7.207, 4.115, 16.631], [9.659, 3.535, 14.924], [3.353, 6.99, 16.049], [3.733, 8.645, 16.923], [1.889, 4.889, 14.733], [6.483, 0.294, 16.899], [2.307, 8.306, 17.935], [7.575, 8.601, 19.043], [0.097, 8.907, 12.58], [0.123, 6.012, 19.876], [0.268, 8.468, 20.918], [0.494, 7.366, 15.886], [7.014, 10.236, 21.503], [1.919, 0.397, 17.885], [9.462, 0.377, 19.459], [7.023, 6.531, 20.29], [1.867, 6.143, 16.031], [3.784, 1.053, 19.892], [10.29, 2.141, 14.233], [5.724, 5.915, 18.232], [4.3, 9.214, 15.252], [7.143, 5.708, 17.259], [10.347, 8.117, 18.521], [10.473, 8.644, 16.923], [4.942, 8.374, 18.015], [1.686, 5.459, 17.454]]}, "structure_after_r2SCAN": {"cell_angstrom": [10.5, 10.5, 31.0], "elements": "Si O Si Si Si O O O O Si O O Si O O O O O Si O O Si O O Si Si O Si O Si O O O O Si O O Si O Si O O O Si Si O Si Si Si O Si O O O Si O O O O O O O O Si O O O O O Si O O O Hf Hf Hf Hf Hf Hf O Hf O Hf O O O O O Hf Hf O O O O Hf O O O Hf O O O O O Hf O O O O Hf Hf Hf Hf O O O O O O O O Hf O Hf O O O Hf O O O O Hf O O O O Hf O Hf O O Hf O O V O O O O O V O O O O O O O O V V O O V O Tc O O Tc O V O O", "tags": "111101100011101111100011001001100010010001111001001111000110010000110111121221211111212122211222211112121211212212112211112112211122112222221222111111111111111111111111111111", "positions_angstrom": [[9.028, 8.72, 11.988], [8.177, 10.086, 11.871], [6.419, 7.621, 12.19], [2.726, 7.984, 9.604], [8.864, 7.868, 6.657], [10.3, 2.278, 12.332], [1.988, 7.789, 11.017], [5.533, 2.681, 6.994], [7.373, 4.471, 6.354], [2.384, 2.802, 9.21], [2.73, 9.425, 12.956], [9.306, 3.93, 10.601], [4.908, 4.916, 12.09], [10.433, 10.126, 8.885], [5.792, 0.331, 10.614], [8.448, 1.206, 9.991], [9.21, 8.065, 10.505], [3.345, 1.643, 9.994], [7.94, 7.438, 9.709], [9.747, 3.645, 5.705], [7.304, 3.575, 8.798], [9.928, 2.061, 6.085], [5.879, 6.129, 12.565], [6.82, 6.868, 15.466], [4.35, 5.27, 9.114], [6.373, 3.944, 7.505], [3.526, 9.418, 9.775], [0.784, 9.171, 7.873], [3.167, 4.187, 8.995], [1.939, 5.427, 13.133], [0.829, 4.691, 12.203], [6.188, 0.344, 5.975], [8.029, 0.079, 7.821], [1.421, 7.861, 8.558], [0.163, 3.511, 11.326], [2.064, 2.247, 7.746], [4.922, 0.519, 8.328], [5.737, 2.038, 13.257], [10.311, 8.581, 6.736], [8.949, 4.845, 6.487], [3.718, 6.763, 9.194], [1.619, 7.0, 13.341], [7.952, 7.765, 12.788], [8.518, 4.505, 9.338], [4.358, 0.35, 9.788], [1.906, 10.106, 7.19], [2.13, 1.106, 6.613], [7.324, 0.73, 11.11], [5.07, 1.144, 6.828], [5.334, 5.141, 7.846], [4.283, 9.685, 13.492], [5.334, 8.711, 12.705], [4.698, 0.755, 13.21], [7.862, 5.853, 9.869], [7.746, 10.481, 6.215], [3.649, 1.097, 6.03], [9.071, 6.394, 5.982], [5.106, 4.868, 10.483], [5.126, 3.467, 12.764], [9.815, 1.931, 7.714], [0.899, 1.515, 5.614], [7.904, 1.967, 17.488], [9.45, 4.824, 8.044], [9.256, 0.728, 8.653], [8.181, 7.773, 8.142], [7.981, 8.925, 5.775], [3.366, 5.275, 12.429], [7.017, 1.829, 12.259], [8.751, 1.072, 5.498], [1.597, 8.363, 12.468], [6.599, 7.888, 10.549], [1.121, 2.984, 10.159], [1.582, 2.107, 17.588], [6.815, 9.161, 24.66], [4.966, 7.401, 19.566], [8.565, 6.577, 23.562], [5.063, 1.326, 23.559], [3.287, 4.977, 20.965], [5.063, 6.575, 23.563], [1.181, 0.17, 19.145], [6.834, 4.887, 21.033], [8.081, 9.171, 21.016], [5.047, 2.44, 19.72], [1.618, 3.712, 21.238], [1.562, 10.456, 25.03], [8.553, 3.78, 21.187], [-0.182, 5.169, 23.082], [1.592, 6.29, 21.338], [-0.186, 9.164, 24.661], [1.563, 6.576, 23.566], [-0.19, 10.418, 23.077], [5.057, 3.833, 21.238], [5.194, 2.518, 17.576], [3.312, 10.413, 23.075], [-0.186, 3.912, 24.663], [6.815, 2.439, 23.271], [1.561, 2.762, 25.087], [4.888, 6.395, 21.424], [1.759, 2.314, 19.702], [8.609, 9.125, 16.187], [8.675, 6.308, 21.452], [8.565, 8.013, 25.088], [8.275, 6.14, 17.748], [5.063, 10.454, 25.032], [10.234, 10.336, 20.782], [-0.185, 7.694, 23.271], [3.183, 10.649, 16.781], [1.212, 1.818, 14.752], [8.562, 10.455, 25.036], [3.467, 10.269, 20.983], [8.565, 1.326, 23.561], [3.314, 9.162, 24.66], [8.683, 7.362, 19.643], [1.564, 8.016, 25.09], [3.347, 3.539, 19.429], [5.429, 9.161, 20.81], [6.816, 10.412, 23.076], [3.313, 7.688, 23.274], [3.313, 6.237, 19.335], [5.133, 1.088, 21.476], [3.014, 8.559, 20.186], [8.454, 2.298, 19.659], [-0.187, 2.446, 23.268], [7.768, 10.226, 17.76], [0.396, 10.318, 16.411], [6.815, 7.688, 23.272], [8.561, 5.204, 25.033], [1.494, 7.31, 19.357], [8.571, 1.122, 21.419], [6.717, 0.72, 19.601], [5.064, 2.762, 25.085], [3.31, 5.161, 23.08], [-0.154, 4.762, 21.016], [6.812, 3.496, 19.464], [6.811, 5.162, 23.077], [3.313, 2.439, 23.272], [5.062, 5.203, 25.035], [3.312, 3.91, 24.663], [8.565, 2.763, 25.089], [1.561, 1.328, 23.557], [1.57, 0.887, 21.39], [5.064, 8.013, 25.086], [6.814, 3.91, 24.661], [1.564, 5.205, 25.042], [9.115, 0.929, 14.587], [6.398, 2.017, 16.55], [6.226, 2.222, 14.779], [-0.167, 3.005, 19.58], [6.897, 4.215, 16.25], [9.627, 3.605, 14.835], [3.166, 7.188, 15.762], [3.563, 8.859, 16.657], [1.846, 4.93, 14.691], [6.221, 0.319, 16.624], [2.082, 8.562, 17.585], [7.339, 8.588, 18.637], [0.051, 8.928, 12.556], [-0.175, 6.0, 19.462], [0.03, 8.458, 20.451], [0.299, 7.422, 15.507], [6.776, 10.228, 21.107], [1.637, 0.451, 17.479], [9.218, 0.374, 19.074], [6.795, 6.488, 19.862], [1.718, 6.323, 15.832], [3.532, 1.034, 19.494], [10.176, 2.164, 14.174], [5.457, 6.098, 17.768], [4.331, 9.297, 15.056], [6.862, 5.832, 16.786], [10.084, 8.126, 18.085], [10.181, 8.689, 16.512], [4.708, 8.614, 17.817], [1.506, 5.908, 17.388]]}, "run_times": ["melt and quench of 2 cells with the learned potential PET-MAD, 64 runs (174 atoms): 2,580 to 5,944 s each on 4 vCPUs (AMD EPYC, Intel Xeon).", "r²SCAN relaxation, 127 runs (174 atoms): 127 to 1,290 s each on 16 vCPUs (AMD EPYC, Intel Xeon).", "HSE06 single point, 4 runs (174 atoms): 1,443 to 2,003 s each on 16 vCPUs (Intel Xeon)."]}